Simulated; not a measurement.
{"formula": "ScMg8Au6", "space_group": "R-3", "property": "electric field gradients and quadrupole couplings", "method": {"name": "r²SCAN", "program": "dft", "known_error": "These runs use's own PAW data, which differ from the ground state's."}, "notes": ["The gradients are for atoms at rest. Vzz is the tensor's principal value of largest size. A coupling is the size of eQVzz/h, for the isotope's tabulated quadrupole moment Q (Stone, IAEA, INDC(NDS)-0833, 2021). A site's number counts its element's sites in the structure's order.", "Spin–orbit coupling is left out, which can move the gradients at and beside Au. In our tests it moved some heavy elements' by next to nothing, and Bi's in Bi₂Se₃ by over half."], "caution": "Some of these results are doubtful; see the notes after them.", "structure": {"cell": {"a": 7.889, "c": 16.849}, "sites": [["Sc", "3a", 0, 0, 0], ["Mg", "6c", 0, 0, 0.3334], ["Mg", "18f", 0.0008, 0.3335, 0.8832], ["Au", "18f", 0.0008, 0.3361, 0.0538]], "relaxed_in": "r²SCAN", "starting_structure": "a calculated one from the Alexandria database"}, "values": {"sites": {"Sc": {"Vzz_1e21_V_per_m2": 5.18, "asymmetry": 0.0, "isotope": "45Sc", "quadrupole_coupling_size_MHz": 27.6, "highest_NQR_line_MHz": 5.91}, "Mg1": {"Vzz_1e21_V_per_m2": 2.34, "asymmetry": 0.0, "isotope": "25Mg", "quadrupole_coupling_size_MHz": 11.3, "highest_NQR_line_MHz": 3.38}, "Mg2": {"Vzz_1e21_V_per_m2": -1.62, "asymmetry": 0.06, "isotope": "25Mg", "quadrupole_coupling_size_MHz": 7.8, "highest_NQR_line_MHz": 2.34}, "Au": {"Vzz_1e21_V_per_m2": -10.9, "asymmetry": 0.33, "Vzz_axis": "at 19° to its shortest bond (to Mg)", "isotope": "197Au", "quadrupole_coupling_size_MHz": 145, "highest_NQR_line_MHz": 73.7}}}, "ground_state": {"method": "r²SCAN", "program": "dft", "energy_above_hull_meV_per_atom": 35, "magnetic_order": "none"}, "notes_on_the_results": {"notes": ["By Löwdin's projections in the DFT code, Au's d orbitals hold 9.79 electrons, and dxy + dx²−y² − (dxz + dyz)/2 − dz² is −0.01, with z along the axis of Vzz. These counts move charge from anions to cations, so they compare only between sites with like neighbours, and to about 0.03 electron. A positive imbalance makes Vzz more positive, but uneven p orbitals, which aren't counted, often outweigh it.", "The gradient at Au is less sure than the known error says. Those of linear gold(I) were 11 to 38% too small, and those of square-planar gold(III) up to 1.9 mm/s off, most of all where the measured one is near zero.", "At Sc, Mg1 and Mg2, a coarser mesh of k-points may change the gradient by up to a quarter, or by 0.04 × 10²¹ V/m² where it is small."]}, "run_times": {"this_property": ["r²SCAN single point with electric field gradients (15 atoms, 640 k-points): 3.1 min on 4 vCPUs (Intel Xeon).", "r²SCAN single point with electric field gradients on a coarser k-mesh as a check (15 atoms, 324 k-points): 92 s on 4 vCPUs (Intel Xeon).", "r²SCAN single point (15 atoms, 324 k-points): 12 s on 16 vCPUs (AMD EPYC).", "Together these used 22 vCPU-minutes."]}}